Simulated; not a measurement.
{"material": "amorphous Ga₀.₉Sr₀.₁O₁.₄₅ on 4H-SiC", "family": "amorphous insulators on GaN and silicon carbide", "design": {"channel": "4H-SiC", "host": "Ga", "guest": "Sr", "share": 0.1, "nitrogen": 0}, "what": "one periodic stack of amorphous Ga₀.₉Sr₀.₁O₁.₄₅ and 4H-SiC(0001), with two interfaces", "formula": "Ga42Sr5C120H24O80Si120", "method": "Quenched from the melt with the learned potential PET-MAD, and partly relaxed in r²SCAN with the channel's inner planes held. The barriers use this stack's line-up, HSE06 edges for the channel, and dielectric-dependent PBE0 edges for the vibrating glass. The channel is two mirrored halves, whose backs are capped with hydrogen and face each other across a gap.", "check_against_measurements": {"summary": "Barriers for holes were compared with 18 photoemission values from three groups, mostly of simple oxides on GaN. A change of insulator within one group's values was 0.63 eV off, against 1.03 eV for predicting no change, but among the metal oxides alone it was hardly better than predicting no change. Barriers for electrons failed the same check (1.6 eV off, no better than no change), and oxynitrides, the interface's own dipole and the other properties are unchecked.", "properties": {"barrier for holes": {"bar": "missed, with an error in a change of 0.63 eV, where 0.5 was allowed and predicting no change gives 1.03", "least_change_taken_as_resolved": "0.65 eV"}}, "failed": {"barrier for electrons": "an error in a change of 1.63 eV, against a bar of 0.50 and 1.60 for predicting no change"}}, "known_limit": "Against 12 measured cases on GaN and SiC, ten of this method's conduction edges were within about 0.8 eV, as often high as low. MgO's was about 3 eV too low, and that of an oxide of Al and Ti 1.5 eV too high. So a change in the barrier for electrons between insulators was no better than predicting none.", "caveats": ["By our own rule, a cell is partly crystallised if its cations' strongest Bragg peak is over half a perfect crystal's. Glassy ones have 0.15 to 0.4 of it, and some lie between.", "The hybrid's gaps of these glasses can miss those of real films by about 2 eV either way. Silica's is 9.9 eV against a measured 8.9 (Afanas'ev and Stesmans, 2000), and MgO's barriers on GaN are 2.3 eV for holes and 0.1 for electrons, against a measured 1.2 and 2.8 (Supardan and colleagues, 2019)."], "quench_ps": 13.8, "partly_crystallised": false, "strongest_bragg_peak_of_the_cations": 0.461, "barriers_ev": {"electrons": -1.016, "holes": 2.764}, "r2scan_gap_at_one_k_point_ev": 1.637, "largest_force_left_ev_angstrom": 0.064, "structure_from_learned_potential": {"lattice_angstrom": [[9.228, 5.328, 0.0], [-9.228, 5.328, 0.0], [0.0, 0.0, 46.294]], "sites_fractional": [["Si", 0.9964, 0.4955, 0.5915], ["Si", 0.1638, 0.8304, 0.5924], ["Si", 0.9982, 0.9974, 0.5919], ["Si", 0.1647, 0.3294, 0.5916], ["Si", 0.3325, 0.6657, 0.5911], ["Si", 0.3329, 0.1665, 0.5929], ["Si", 0.4977, 0.5, 0.592], ["Si", 0.6623, 0.8327, 0.5924], ["Si", 0.4993, 0.0005, 0.5919], ["Si", 0.6662, 0.3333, 0.5917], ["Si", 0.829, 0.6638, 0.593], ["Si", 0.8338, 0.1681, 0.591], ["C", 0.1642, 0.664, 0.5785], ["C", 0.3313, 0.9991, 0.5792], ["C", 0.1666, 0.1645, 0.5782], ["C", 0.3313, 0.4981, 0.5784], ["C", 0.4974, 0.8333, 0.578], ["C", 0.4992, 0.3336, 0.5788], ["C", 0.664, 0.6666, 0.5787], ["C", 0.8309, 0.999, 0.5787], ["C", 0.6663, 0.1669, 0.5781], ["C", 0.8321, 0.4989, 0.5783], ["C", 0.9974, 0.8302, 0.5789], ["C", 0.0001, 0.3323, 0.5778], ["Si", 0.1661, 0.6662, 0.5376], ["Si", 0.3327, 0.9999, 0.538], ["Si", 0.1669, 0.1662, 0.5377], ["Si", 0.3331, 0.4995, 0.5376], ["Si", 0.4996, 0.8335, 0.5375], ["Si", 0.4998, 0.3335, 0.5378], ["Si", 0.6662, 0.6668, 0.5379], ["Si", 0.8327, 0.9996, 0.5378], ["Si", 0.6666, 0.1668, 0.5375], ["Si", 0.8331, 0.4999, 0.5377], ["Si", 0.9994, 0.8327, 0.538], ["Si", 0.0001, 0.3332, 0.5373], ["C", 0.1667, 0.5, 0.5241], ["C", 0.3333, 0.8333, 0.5241], ["C", 0.1667, 1.0, 0.5241], ["C", 0.3333, 0.3333, 0.5241], ["C", 0.5, 0.6667, 0.5241], ["C", 0.5, 0.1667, 0.5241], ["C", 0.6667, 0.5, 0.5241], ["C", 0.8333, 0.8333, 0.5241], ["C", 0.6667, 1.0, 0.5241], ["C", 0.8333, 0.3333, 0.5241], ["C", 0.0, 0.6667, 0.5241], ["C", 0.0, 0.1667, 0.5241], ["Si", 0.1667, 0.5, 0.4832], ["Si", 0.3333, 0.8333, 0.4832], ["Si", 0.1667, 1.0, 0.4832], ["Si", 0.3333, 0.3333, 0.4832], ["Si", 0.5, 0.6667, 0.4832], ["Si", 0.5, 0.1667, 0.4832], ["Si", 0.6667, 0.5, 0.4832], ["Si", 0.8333, 0.8333, 0.4832], ["Si", 0.6667, 1.0, 0.4832], ["Si", 0.8333, 0.3333, 0.4832], ["Si", 0.0, 0.6667, 0.4832], ["Si", 0.0, 0.1667, 0.4832], ["C", 0.1667, 0.6667, 0.4696], ["C", 0.3333, 0.0, 0.4696], ["C", 0.1667, 0.1667, 0.4696], ["C", 0.3333, 0.5, 0.4696], ["C", 0.5, 0.8333, 0.4696], ["C", 0.5, 0.3333, 0.4696], ["C", 0.6667, 0.6667, 0.4696], ["C", 0.8333, 0.0, 0.4696], ["C", 0.6667, 0.1667, 0.4696], ["C", 0.8333, 0.5, 0.4696], ["C", 0.0, 0.8333, 0.4696], ["C", 0.0, 0.3333, 0.4696], ["Si", 0.1667, 0.6667, 0.4288], ["Si", 0.3333, 0.0, 0.4288], ["Si", 0.1667, 0.1667, 0.4288], ["Si", 0.3333, 0.5, 0.4288], ["Si", 0.5, 0.8333, 0.4288], ["Si", 0.5, 0.3333, 0.4288], ["Si", 0.6667, 0.6667, 0.4288], ["Si", 0.8333, 0.0, 0.4288], ["Si", 0.6667, 0.1667, 0.4288], ["Si", 0.8333, 0.5, 0.4288], ["Si", 0.0, 0.8333, 0.4288], ["Si", 0.0, 0.3333, 0.4288], ["C", 1.0, 0.5, 0.4153], ["C", 0.1667, 0.8333, 0.4153], ["C", 0.0, 0.0, 0.4153], ["C", 0.1667, 0.3333, 0.4153], ["C", 0.3333, 0.6667, 0.4153], ["C", 0.3333, 0.1667, 0.4153], ["C", 0.5, 0.5, 0.4153], ["C", 0.6667, 0.8333, 0.4153], ["C", 0.5, 1.0, 0.4153], ["C", 0.6667, 0.3333, 0.4153], ["C", 0.8333, 0.6667, 0.4153], ["C", 0.8333, 0.1667, 0.4153], ["Si", 1.0, 0.5, 0.3744], ["Si", 0.1667, 0.8333, 0.3744], ["Si", 0.0, 0.0, 0.3744], ["Si", 0.1667, 0.3333, 0.3744], ["Si", 0.3333, 0.6667, 0.3744], ["Si", 0.3333, 0.1667, 0.3744], ["Si", 0.5, 0.5, 0.3744], ["Si", 0.6667, 0.8333, 0.3744], ["Si", 0.5, 1.0, 0.3744], ["Si", 0.6667, 0.3333, 0.3744], ["Si", 0.8333, 0.6667, 0.3744], ["Si", 0.8333, 0.1667, 0.3744], ["C", 0.1667, 0.6667, 0.3608], ["C", 0.3333, 0.0, 0.3608], ["C", 0.1667, 0.1667, 0.3608], ["C", 0.3333, 0.5, 0.3608], ["C", 0.5, 0.8333, 0.3608], ["C", 0.5, 0.3333, 0.3608], ["C", 0.6667, 0.6667, 0.3608], ["C", 0.8333, 0.0, 0.3608], ["C", 0.6667, 0.1667, 0.3608], ["C", 0.8333, 0.5, 0.3608], ["C", 0.0, 0.8333, 0.3608], ["C", 0.0, 0.3333, 0.3608], ["H", 0.1667, 0.6667, 0.3377], ["H", 0.3333, 0.0, 0.3377], ["H", 0.1667, 0.1667, 0.3377], ["H", 0.3333, 0.5, 0.3377], ["H", 0.5, 0.8333, 0.3377], ["H", 0.5, 0.3333, 0.3377], ["H", 0.6667, 0.6667, 0.3377], ["H", 0.8333, 0.0, 0.3377], ["H", 0.6667, 0.1667, 0.3377], ["H", 0.8333, 0.5, 0.3377], ["H", 0.0, 0.8333, 0.3377], ["H", 0.0, 0.3333, 0.3377], ["Si", 0.0041, 0.5075, 0.998], ["Si", 0.1705, 0.84, 1.0], ["Si", 0.0003, 0.005, 0.9997], ["Si", 0.1672, 0.3375, 0.9994], ["Si", 0.3327, 0.6693, 0.9997], ["Si", 0.3313, 0.1706, 0.0004], ["Si", 0.5014, 0.5039, 0.9998], ["Si", 0.6707, 0.8388, 0.0011], ["Si", 0.5012, 0.0054, 0.9998], ["Si", 0.6636, 0.3371, 0.9996], ["Si", 0.8344, 0.6705, 0.0008], ["Si", 0.8313, 0.1704, 0.9987], ["C", 0.1681, 0.6705, 0.0135], ["C", 0.3353, 0.0049, 0.014], ["C", 0.1653, 0.1704, 0.0135], ["C", 0.3339, 0.503, 0.013], ["C", 0.5005, 0.8365, 0.0128], ["C", 0.4994, 0.3373, 0.0141], ["C", 0.6679, 0.67, 0.0141], ["C", 0.8348, 0.0062, 0.0138], ["C", 0.6679, 0.1718, 0.0131], ["C", 0.8344, 0.5024, 0.0125], ["C", 0.0007, 0.8378, 0.0133], ["C", 0.9993, 0.3374, 0.0122], ["Si", 0.1668, 0.667, 0.0541], ["Si", 0.3338, 0.0008, 0.0543], ["Si", 0.1663, 0.1673, 0.0542], ["Si", 0.3333, 0.5002, 0.0541], ["Si", 0.4997, 0.8338, 0.0541], ["Si", 0.4999, 0.334, 0.0544], ["Si", 0.6669, 0.667, 0.0546], ["Si", 0.8338, 0.0015, 0.0544], ["Si", 0.6671, 0.1678, 0.0541], ["Si", 0.8337, 0.5001, 0.0539], ["Si", 0.0001, 0.8343, 0.0542], ["Si", 0.9996, 0.3341, 0.0536], ["C", 0.1667, 0.5, 0.0679], ["C", 0.3333, 0.8333, 0.0679], ["C", 0.1667, 1.0, 0.0679], ["C", 0.3333, 0.3333, 0.0679], ["C", 0.5, 0.6667, 0.0679], ["C", 0.5, 0.1667, 0.0679], ["C", 0.6667, 0.5, 0.0679], ["C", 0.8333, 0.8333, 0.0679], ["C", 0.6667, 1.0, 0.0679], ["C", 0.8333, 0.3333, 0.0679], ["C", 0.0, 0.6667, 0.0679], ["C", 0.0, 0.1667, 0.0679], ["Si", 0.1667, 0.5, 0.1088], ["Si", 0.3333, 0.8333, 0.1088], ["Si", 0.1667, 1.0, 0.1088], ["Si", 0.3333, 0.3333, 0.1088], ["Si", 0.5, 0.6667, 0.1088], ["Si", 0.5, 0.1667, 0.1088], ["Si", 0.6667, 0.5, 0.1088], ["Si", 0.8333, 0.8333, 0.1088], ["Si", 0.6667, 1.0, 0.1088], ["Si", 0.8333, 0.3333, 0.1088], ["Si", 0.0, 0.6667, 0.1088], ["Si", 0.0, 0.1667, 0.1088], ["C", 0.1667, 0.6667, 0.1224], ["C", 0.3333, 0.0, 0.1224], ["C", 0.1667, 0.1667, 0.1224], ["C", 0.3333, 0.5, 0.1224], ["C", 0.5, 0.8333, 0.1224], ["C", 0.5, 0.3333, 0.1224], ["C", 0.6667, 0.6667, 0.1224], ["C", 0.8333, 0.0, 0.1224], ["C", 0.6667, 0.1667, 0.1224], ["C", 0.8333, 0.5, 0.1224], ["C", 0.0, 0.8333, 0.1224], ["C", 0.0, 0.3333, 0.1224], ["Si", 0.1667, 0.6667, 0.1632], ["Si", 0.3333, 0.0, 0.1632], ["Si", 0.1667, 0.1667, 0.1632], ["Si", 0.3333, 0.5, 0.1632], ["Si", 0.5, 0.8333, 0.1632], ["Si", 0.5, 0.3333, 0.1632], ["Si", 0.6667, 0.6667, 0.1632], ["Si", 0.8333, 0.0, 0.1632], ["Si", 0.6667, 0.1667, 0.1632], ["Si", 0.8333, 0.5, 0.1632], ["Si", 0.0, 0.8333, 0.1632], ["Si", 0.0, 0.3333, 0.1632], ["C", 1.0, 0.5, 0.1766], ["C", 0.1667, 0.8333, 0.1766], ["C", 0.0, 0.0, 0.1766], ["C", 0.1667, 0.3333, 0.1766], ["C", 0.3333, 0.6667, 0.1766], ["C", 0.3333, 0.1667, 0.1766], ["C", 0.5, 0.5, 0.1766], ["C", 0.6667, 0.8333, 0.1766], ["C", 0.5, 1.0, 0.1766], ["C", 0.6667, 0.3333, 0.1766], ["C", 0.8333, 0.6667, 0.1766], ["C", 0.8333, 0.1667, 0.1766], ["Si", 1.0, 0.5, 0.2176], ["Si", 0.1667, 0.8333, 0.2176], ["Si", 0.0, 0.0, 0.2176], ["Si", 0.1667, 0.3333, 0.2176], ["Si", 0.3333, 0.6667, 0.2176], ["Si", 0.3333, 0.1667, 0.2176], ["Si", 0.5, 0.5, 0.2176], ["Si", 0.6667, 0.8333, 0.2176], ["Si", 0.5, 1.0, 0.2176], ["Si", 0.6667, 0.3333, 0.2176], ["Si", 0.8333, 0.6667, 0.2176], ["Si", 0.8333, 0.1667, 0.2176], ["C", 0.1667, 0.6667, 0.2312], ["C", 0.3333, 0.0, 0.2312], ["C", 0.1667, 0.1667, 0.2312], ["C", 0.3333, 0.5, 0.2312], ["C", 0.5, 0.8333, 0.2312], ["C", 0.5, 0.3333, 0.2312], ["C", 0.6667, 0.6667, 0.2312], ["C", 0.8333, 0.0, 0.2312], ["C", 0.6667, 0.1667, 0.2312], ["C", 0.8333, 0.5, 0.2312], ["C", 0.0, 0.8333, 0.2312], ["C", 0.0, 0.3333, 0.2312], ["H", 0.1667, 0.6667, 0.2543], ["H", 0.3333, 0.0, 0.2543], ["H", 0.1667, 0.1667, 0.2543], ["H", 0.3333, 0.5, 0.2543], ["H", 0.5, 0.8333, 0.2543], ["H", 0.5, 0.3333, 0.2543], ["H", 0.6667, 0.6667, 0.2543], ["H", 0.8333, 0.0, 0.2543], ["H", 0.6667, 0.1667, 0.2543], ["H", 0.8333, 0.5, 0.2543], ["H", 0.0, 0.8333, 0.2543], ["H", 0.0, 0.3333, 0.2543], ["O", 0.1606, 0.8152, 0.6278], ["O", 0.4967, 0.3347, 0.6697], ["O", 0.6627, 0.7013, 0.9217], ["O", 0.1783, 0.9892, 0.7261], ["O", 0.8857, 0.8707, 0.8506], ["Sr", 0.8923, 0.6481, 0.8767], ["Ga", 0.5057, 0.3437, 0.7092], ["Ga", 0.6981, 0.7664, 0.8432], ["O", 0.8341, 0.0284, 0.6714], ["O", 0.5105, 0.0133, 0.6272], ["O", 0.4871, 0.0724, 0.7843], ["O", 0.3629, 0.4637, 0.8347], ["Ga", 0.3824, 0.6442, 0.8303], ["Ga", 0.7157, 0.0637, 0.9276], ["O", 0.4077, 0.8879, 0.7355], ["Sr", 0.3637, 0.8714, 0.888], ["O", 0.2533, 0.8231, 0.7878], ["Ga", 0.4918, 0.1516, 0.6535], ["O", 0.7468, 0.266, 0.8095], ["O", 0.962, 0.3146, 0.6833], ["O", 0.877, 0.0395, 0.9185], ["O", 0.3741, 0.6046, 0.9125], ["O", 0.8037, 0.4735, 0.6733], ["Ga", 0.857, 0.8669, 0.9358], ["O", 0.6664, 0.1615, 0.6702], ["O", 0.8352, 0.2564, 0.7486], ["O", 0.3438, 0.1738, 0.6285], ["O", 0.3296, 0.1723, 0.9655], ["O", 0.557, 0.8947, 0.9179], ["O", 0.0649, 0.3489, 0.9146], ["Ga", 0.6907, 0.6869, 0.713], ["Ga", 0.1219, 0.6653, 0.811], ["Ga", 0.5214, 0.8465, 0.7119], ["Ga", 0.8593, 0.1347, 0.7053], ["O", 0.443, 0.709, 0.7909], ["Ga", 0.9976, 0.1472, 0.6486], ["O", 0.9734, 0.1025, 0.7327], ["O", 0.628, 0.6404, 0.6744], ["Ga", 0.6389, 0.2961, 0.8952], ["O", 0.6538, 0.6372, 0.8124], ["O", 0.6663, 0.5017, 0.7229], ["Ga", 0.1632, 0.6578, 0.6436], ["O", 0.2413, 0.6836, 0.8406], ["Ga", 0.4742, 0.1594, 0.9485], ["Sr", 0.0031, 0.7972, 0.7563], ["O", 0.1749, 0.8466, 0.9654], ["Ga", 0.4516, 0.8776, 0.7752], ["O", 0.7574, 0.21, 0.8991], ["Ga", 0.692, 0.1599, 0.7753], ["O", 0.969, 0.8018, 0.9183], ["O", 0.4526, 0.0281, 0.8423], ["Ga", 0.9985, 0.432, 0.7551], ["Ga", 0.4814, 0.6598, 0.6545], ["O", 0.6795, 0.8452, 0.9658], ["Ga", 0.9882, 0.8842, 0.8182], ["O", 0.3239, 0.3252, 0.7172], ["Ga", 0.5125, 0.7356, 0.9424], ["Sr", 0.1594, 0.2273, 0.8188], ["O", 0.4959, 0.6688, 0.7242], ["Ga", 0.3489, 0.4895, 0.7358], ["O", 0.4868, 0.2127, 0.7379], ["O", 0.3634, 0.0344, 0.6817], ["O", 0.6435, 0.3373, 0.9639], ["O", 0.4894, 0.3043, 0.8088], ["Ga", 0.668, 0.529, 0.9439], ["O", 0.4914, 0.5018, 0.628], ["O", 0.8907, 0.7487, 0.7061], ["Ga", 0.3643, 0.0257, 0.7207], ["Ga", 0.6725, 0.5169, 0.6519], ["O", 0.998, 0.9988, 0.6267], ["Ga", 0.8182, 0.9681, 0.7588], ["O", 0.1613, 0.3403, 0.9639], ["O", 0.1592, 0.3148, 0.627], ["O", 0.6325, 0.5939, 0.8666], ["O", 0.9982, 0.49, 0.6275], ["O", 0.9256, 0.4518, 0.8608], ["Ga", 0.1809, 0.5345, 0.9332], ["O", 0.6689, 0.9768, 0.7797], ["O", 0.1815, 0.0143, 0.8253], ["Ga", 0.9468, 0.3145, 0.8831], ["O", 0.3142, 0.4912, 0.6729], ["Ga", 0.0425, 0.7105, 0.9413], ["O", 0.9939, 0.0139, 0.9641], ["O", 0.5128, 0.5173, 0.9644], ["O", 0.9751, 0.7056, 0.8118], ["O", 0.2322, 0.1989, 0.7708], ["O", 0.6691, 0.3348, 0.6274], ["Ga", 0.1654, 0.153, 0.7332], ["Ga", 0.6573, 0.9908, 0.6523], ["Ga", 0.859, 0.5599, 0.7083], ["O", 0.1394, 0.6643, 0.9135], ["O", 0.9454, 0.966, 0.7873], ["O", 0.737, 0.7635, 0.7528], ["O", 0.3278, 0.6628, 0.6269], ["Ga", 0.4282, 0.2842, 0.7709], ["O", 0.1629, 0.4592, 0.7325], ["Ga", 0.3231, 0.9835, 0.8128], ["O", 0.3357, 0.6647, 0.9637], ["Ga", 0.8288, 0.3306, 0.6543], ["Sr", 0.0867, 0.9162, 0.6709], ["O", 0.8343, 0.6684, 0.9648], ["Ga", 0.9259, 0.3615, 0.8274], ["Ga", 0.5764, 0.2112, 0.8297], ["O", 0.6416, 0.8321, 0.6275], ["O", 0.981, 0.2477, 0.8474], ["O", 0.046, 0.4732, 0.7954], ["Ga", 0.5305, 0.6483, 0.8904], ["O", 0.7051, 0.9781, 0.7237], ["O", 0.5058, 0.8313, 0.6732], ["Ga", 0.3086, 0.3194, 0.6554], ["O", 0.1452, 0.1738, 0.6742], ["O", 0.7244, 0.4732, 0.9121], ["Ga", 0.1476, 0.4732, 0.691], ["O", 0.5334, 0.7678, 0.8567], ["Ga", 0.0099, 0.1926, 0.9431], ["Ga", 0.5835, 0.6601, 0.778], ["O", 0.4576, 0.4746, 0.7657], ["O", 0.4736, 0.1441, 0.9099], ["O", 0.1409, 0.6367, 0.6818], ["O", 0.5116, 0.0225, 0.9646], ["O", 0.8445, 0.1799, 0.6268], ["O", 0.8164, 0.653, 0.6276], ["O", 0.6064, 0.3426, 0.8578], ["Ga", 0.5365, 0.4584, 0.8361], ["O", 0.0214, 0.5294, 0.9624], ["O", 0.9698, 0.5692, 0.7387], ["O", 0.8328, 0.1705, 0.9623]]}, "structure_after_r2scan": {"lattice_angstrom": [[9.228, 5.328, 0.0], [-9.228, 5.328, 0.0], [0.0, 0.0, 46.294]], "sites_fractional": [["Si", 0.9963, 0.4937, 0.5916], ["Si", 0.1639, 0.8286, 0.5927], ["Si", 0.9987, 0.9957, 0.5919], ["Si", 0.1649, 0.3281, 0.5917], ["Si", 0.3328, 0.6641, 0.5913], ["Si", 0.3328, 0.1649, 0.5929], ["Si", 0.4979, 0.4985, 0.5919], ["Si", 0.6626, 0.8309, 0.5924], ["Si", 0.4993, 0.9987, 0.5919], ["Si", 0.6661, 0.3316, 0.5916], ["Si", 0.8293, 0.6622, 0.5931], ["Si", 0.834, 0.1665, 0.591], ["C", 0.1645, 0.6626, 0.5788], ["C", 0.3313, 0.9974, 0.5794], ["C", 0.1665, 0.1633, 0.5783], ["C", 0.3314, 0.4969, 0.5786], ["C", 0.4976, 0.8318, 0.5782], ["C", 0.4992, 0.3322, 0.5789], ["C", 0.6644, 0.6652, 0.5789], ["C", 0.8312, 0.9976, 0.5789], ["C", 0.6663, 0.1654, 0.5783], ["C", 0.8322, 0.4975, 0.5785], ["C", 0.9977, 0.8288, 0.5792], ["C", 0.0002, 0.331, 0.578], ["Si", 0.1661, 0.6659, 0.5377], ["Si", 0.3326, 0.9995, 0.5381], ["Si", 0.167, 0.166, 0.5377], ["Si", 0.333, 0.4993, 0.5376], ["Si", 0.4995, 0.8331, 0.5376], ["Si", 0.4998, 0.3333, 0.5378], ["Si", 0.6663, 0.6665, 0.5379], ["Si", 0.8327, 0.9993, 0.5378], ["Si", 0.6667, 0.1665, 0.5375], ["Si", 0.8332, 0.4997, 0.5377], ["Si", 0.9995, 0.8323, 0.538], ["Si", 0.0001, 0.3329, 0.5373], ["C", 0.1667, 0.5, 0.5241], ["C", 0.3333, 0.8333, 0.5241], ["C", 0.1667, 1.0, 0.5241], ["C", 0.3333, 0.3333, 0.5241], ["C", 0.5, 0.6667, 0.5241], ["C", 0.5, 0.1667, 0.5241], ["C", 0.6667, 0.5, 0.5241], ["C", 0.8333, 0.8333, 0.5241], ["C", 0.6667, 1.0, 0.5241], ["C", 0.8333, 0.3333, 0.5241], ["C", 0.0, 0.6667, 0.5241], ["C", 0.0, 0.1667, 0.5241], ["Si", 0.1667, 0.5, 0.4832], ["Si", 0.3333, 0.8333, 0.4832], ["Si", 0.1667, 1.0, 0.4832], ["Si", 0.3333, 0.3333, 0.4832], ["Si", 0.5, 0.6667, 0.4832], ["Si", 0.5, 0.1667, 0.4832], ["Si", 0.6667, 0.5, 0.4832], ["Si", 0.8333, 0.8333, 0.4832], ["Si", 0.6667, 1.0, 0.4832], ["Si", 0.8333, 0.3333, 0.4832], ["Si", 0.0, 0.6667, 0.4832], ["Si", 0.0, 0.1667, 0.4832], ["C", 0.1667, 0.6667, 0.4696], ["C", 0.3333, 0.0, 0.4696], ["C", 0.1667, 0.1667, 0.4696], ["C", 0.3333, 0.5, 0.4696], ["C", 0.5, 0.8333, 0.4696], ["C", 0.5, 0.3333, 0.4696], ["C", 0.6667, 0.6667, 0.4696], ["C", 0.8333, 0.0, 0.4696], ["C", 0.6667, 0.1667, 0.4696], ["C", 0.8333, 0.5, 0.4696], ["C", 0.0, 0.8333, 0.4696], ["C", 0.0, 0.3333, 0.4696], ["Si", 0.1667, 0.6667, 0.4288], ["Si", 0.3333, 0.0, 0.4288], ["Si", 0.1667, 0.1667, 0.4288], ["Si", 0.3333, 0.5, 0.4288], ["Si", 0.5, 0.8333, 0.4288], ["Si", 0.5, 0.3333, 0.4288], ["Si", 0.6667, 0.6667, 0.4288], ["Si", 0.8333, 0.0, 0.4288], ["Si", 0.6667, 0.1667, 0.4288], ["Si", 0.8333, 0.5, 0.4288], ["Si", 0.0, 0.8333, 0.4288], ["Si", 0.0, 0.3333, 0.4288], ["C", 1.0, 0.5, 0.4153], ["C", 0.1667, 0.8333, 0.4153], ["C", 0.0, 0.0, 0.4153], ["C", 0.1667, 0.3333, 0.4153], ["C", 0.3333, 0.6667, 0.4153], ["C", 0.3333, 0.1667, 0.4153], ["C", 0.5, 0.5, 0.4153], ["C", 0.6667, 0.8333, 0.4153], ["C", 0.5, 1.0, 0.4153], ["C", 0.6667, 0.3333, 0.4153], ["C", 0.8333, 0.6667, 0.4153], ["C", 0.8333, 0.1667, 0.4153], ["Si", 1.0, 0.5, 0.3744], ["Si", 0.1667, 0.8333, 0.3744], ["Si", 0.0, 0.0, 0.3744], ["Si", 0.1667, 0.3333, 0.3744], ["Si", 0.3333, 0.6667, 0.3744], ["Si", 0.3333, 0.1667, 0.3744], ["Si", 0.5, 0.5, 0.3744], ["Si", 0.6667, 0.8333, 0.3744], ["Si", 0.5, 1.0, 0.3744], ["Si", 0.6667, 0.3333, 0.3744], ["Si", 0.8333, 0.6667, 0.3744], ["Si", 0.8333, 0.1667, 0.3744], ["C", 0.1667, 0.6667, 0.3608], ["C", 0.3333, 0.0, 0.3608], ["C", 0.1667, 0.1667, 0.3608], ["C", 0.3333, 0.5, 0.3608], ["C", 0.5, 0.8333, 0.3608], ["C", 0.5, 0.3333, 0.3608], ["C", 0.6667, 0.6667, 0.3608], ["C", 0.8333, 0.0, 0.3608], ["C", 0.6667, 0.1667, 0.3608], ["C", 0.8333, 0.5, 0.3608], ["C", 0.0, 0.8333, 0.3608], ["C", 0.0, 0.3333, 0.3608], ["H", 0.1667, 0.6667, 0.3377], ["H", 0.3333, 0.0, 0.3377], ["H", 0.1667, 0.1667, 0.3377], ["H", 0.3333, 0.5, 0.3377], ["H", 0.5, 0.8333, 0.3377], ["H", 0.5, 0.3333, 0.3377], ["H", 0.6667, 0.6667, 0.3377], ["H", 0.8333, 0.0, 0.3377], ["H", 0.6667, 0.1667, 0.3377], ["H", 0.8333, 0.5, 0.3377], ["H", 0.0, 0.8333, 0.3377], ["H", 0.0, 0.3333, 0.3377], ["Si", 0.0021, 0.5052, 0.9982], ["Si", 0.1715, 0.8369, 0.9998], ["Si", 0.0015, 0.0013, 0.0001], ["Si", 0.1675, 0.3358, 0.9993], ["Si", 0.3324, 0.6657, 0.9999], ["Si", 0.3322, 0.1684, 0.0003], ["Si", 0.503, 0.5027, 0.0007], ["Si", 0.6693, 0.8377, 0.0014], ["Si", 0.5024, 0.0019, 0.9994], ["Si", 0.6643, 0.3353, 0.0001], ["Si", 0.835, 0.6703, 0.0011], ["Si", 0.8328, 0.1671, 0.9987], ["C", 0.168, 0.6679, 0.0134], ["C", 0.3364, 0.0029, 0.0135], ["C", 0.1662, 0.169, 0.0132], ["C", 0.3342, 0.5003, 0.0133], ["C", 0.4994, 0.8342, 0.0132], ["C", 0.4996, 0.3354, 0.0141], ["C", 0.6683, 0.6699, 0.0143], ["C", 0.8355, 0.0036, 0.0137], ["C", 0.6686, 0.1693, 0.0128], ["C", 0.8335, 0.5013, 0.0127], ["C", 0.0025, 0.8357, 0.0135], ["C", 0.9996, 0.3357, 0.012], ["Si", 0.1669, 0.6666, 0.0541], ["Si", 0.3341, 0.0003, 0.0542], ["Si", 0.1665, 0.1671, 0.0542], ["Si", 0.3332, 0.4995, 0.0542], ["Si", 0.4992, 0.8334, 0.0542], ["Si", 0.4998, 0.3337, 0.0545], ["Si", 0.667, 0.6671, 0.0547], ["Si", 0.8339, 0.0009, 0.0544], ["Si", 0.6672, 0.1672, 0.054], ["Si", 0.8335, 0.4999, 0.054], ["Si", 0.0004, 0.8338, 0.0543], ["Si", 0.9995, 0.3337, 0.0536], ["C", 0.1667, 0.5, 0.0679], ["C", 0.3333, 0.8333, 0.0679], ["C", 0.1667, 1.0, 0.0679], ["C", 0.3333, 0.3333, 0.0679], ["C", 0.5, 0.6667, 0.0679], ["C", 0.5, 0.1667, 0.0679], ["C", 0.6667, 0.5, 0.0679], ["C", 0.8333, 0.8333, 0.0679], ["C", 0.6667, 1.0, 0.0679], ["C", 0.8333, 0.3333, 0.0679], ["C", 0.0, 0.6667, 0.0679], ["C", 0.0, 0.1667, 0.0679], ["Si", 0.1667, 0.5, 0.1088], ["Si", 0.3333, 0.8333, 0.1088], ["Si", 0.1667, 1.0, 0.1088], ["Si", 0.3333, 0.3333, 0.1088], ["Si", 0.5, 0.6667, 0.1088], ["Si", 0.5, 0.1667, 0.1088], ["Si", 0.6667, 0.5, 0.1088], ["Si", 0.8333, 0.8333, 0.1088], ["Si", 0.6667, 1.0, 0.1088], ["Si", 0.8333, 0.3333, 0.1088], ["Si", 0.0, 0.6667, 0.1088], ["Si", 0.0, 0.1667, 0.1088], ["C", 0.1667, 0.6667, 0.1224], ["C", 0.3333, 0.0, 0.1224], ["C", 0.1667, 0.1667, 0.1224], ["C", 0.3333, 0.5, 0.1224], ["C", 0.5, 0.8333, 0.1224], ["C", 0.5, 0.3333, 0.1224], ["C", 0.6667, 0.6667, 0.1224], ["C", 0.8333, 0.0, 0.1224], ["C", 0.6667, 0.1667, 0.1224], ["C", 0.8333, 0.5, 0.1224], ["C", 0.0, 0.8333, 0.1224], ["C", 0.0, 0.3333, 0.1224], ["Si", 0.1667, 0.6667, 0.1632], ["Si", 0.3333, 0.0, 0.1632], ["Si", 0.1667, 0.1667, 0.1632], ["Si", 0.3333, 0.5, 0.1632], ["Si", 0.5, 0.8333, 0.1632], ["Si", 0.5, 0.3333, 0.1632], ["Si", 0.6667, 0.6667, 0.1632], ["Si", 0.8333, 0.0, 0.1632], ["Si", 0.6667, 0.1667, 0.1632], ["Si", 0.8333, 0.5, 0.1632], ["Si", 0.0, 0.8333, 0.1632], ["Si", 0.0, 0.3333, 0.1632], ["C", 1.0, 0.5, 0.1766], ["C", 0.1667, 0.8333, 0.1766], ["C", 0.0, 0.0, 0.1766], ["C", 0.1667, 0.3333, 0.1766], ["C", 0.3333, 0.6667, 0.1766], ["C", 0.3333, 0.1667, 0.1766], ["C", 0.5, 0.5, 0.1766], ["C", 0.6667, 0.8333, 0.1766], ["C", 0.5, 1.0, 0.1766], ["C", 0.6667, 0.3333, 0.1766], ["C", 0.8333, 0.6667, 0.1766], ["C", 0.8333, 0.1667, 0.1766], ["Si", 1.0, 0.5, 0.2176], ["Si", 0.1667, 0.8333, 0.2176], ["Si", 0.0, 0.0, 0.2176], ["Si", 0.1667, 0.3333, 0.2176], ["Si", 0.3333, 0.6667, 0.2176], ["Si", 0.3333, 0.1667, 0.2176], ["Si", 0.5, 0.5, 0.2176], ["Si", 0.6667, 0.8333, 0.2176], ["Si", 0.5, 1.0, 0.2176], ["Si", 0.6667, 0.3333, 0.2176], ["Si", 0.8333, 0.6667, 0.2176], ["Si", 0.8333, 0.1667, 0.2176], ["C", 0.1667, 0.6667, 0.2312], ["C", 0.3333, 0.0, 0.2312], ["C", 0.1667, 0.1667, 0.2312], ["C", 0.3333, 0.5, 0.2312], ["C", 0.5, 0.8333, 0.2312], ["C", 0.5, 0.3333, 0.2312], ["C", 0.6667, 0.6667, 0.2312], ["C", 0.8333, 0.0, 0.2312], ["C", 0.6667, 0.1667, 0.2312], ["C", 0.8333, 0.5, 0.2312], ["C", 0.0, 0.8333, 0.2312], ["C", 0.0, 0.3333, 0.2312], ["H", 0.1667, 0.6667, 0.2543], ["H", 0.3333, 0.0, 0.2543], ["H", 0.1667, 0.1667, 0.2543], ["H", 0.3333, 0.5, 0.2543], ["H", 0.5, 0.8333, 0.2543], ["H", 0.5, 0.3333, 0.2543], ["H", 0.6667, 0.6667, 0.2543], ["H", 0.8333, 0.0, 0.2543], ["H", 0.6667, 0.1667, 0.2543], ["H", 0.8333, 0.5, 0.2543], ["H", 0.0, 0.8333, 0.2543], ["H", 0.0, 0.3333, 0.2543], ["O", 0.1606, 0.8115, 0.6282], ["O", 0.4982, 0.33, 0.6699], ["O", 0.6842, 0.6922, 0.9229], ["O", 0.1831, 0.9802, 0.7264], ["O", 0.8874, 0.8622, 0.8506], ["Sr", 0.8843, 0.6301, 0.8761], ["Ga", 0.5095, 0.3355, 0.7092], ["Ga", 0.7001, 0.7602, 0.8424], ["O", 0.836, 0.023, 0.6712], ["O", 0.5102, 0.0092, 0.6274], ["O", 0.4924, 0.0638, 0.7849], ["O", 0.365, 0.4566, 0.8347], ["Ga", 0.3853, 0.6371, 0.8306], ["Ga", 0.7091, 0.0234, 0.9299], ["O", 0.4143, 0.8821, 0.7354], ["Sr", 0.3679, 0.8729, 0.8887], ["O", 0.2585, 0.8147, 0.7881], ["Ga", 0.4927, 0.1484, 0.6529], ["O", 0.7503, 0.2558, 0.8109], ["O", 0.9625, 0.3086, 0.684], ["O", 0.8773, 0.0146, 0.9194], ["O", 0.3895, 0.5643, 0.915], ["O", 0.805, 0.4676, 0.6734], ["Ga", 0.8781, 0.8485, 0.9361], ["O", 0.6667, 0.1574, 0.6702], ["O", 0.8423, 0.2462, 0.7505], ["O", 0.3433, 0.1717, 0.6287], ["O", 0.3332, 0.1697, 0.9652], ["O", 0.557, 0.8508, 0.915], ["O", 0.0663, 0.3251, 0.9138], ["Ga", 0.6947, 0.6782, 0.7132], ["Ga", 0.126, 0.6568, 0.8108], ["Ga", 0.5282, 0.8398, 0.712], ["Ga", 0.8672, 0.1261, 0.7054], ["O", 0.4479, 0.702, 0.7912], ["Ga", 0.9991, 0.1443, 0.6481], ["O", 0.9795, 0.0936, 0.7331], ["O", 0.6299, 0.6345, 0.6748], ["Ga", 0.6464, 0.2806, 0.8958], ["O", 0.6562, 0.6274, 0.8126], ["O", 0.6697, 0.4934, 0.7232], ["Ga", 0.1631, 0.6533, 0.6436], ["O", 0.2422, 0.6735, 0.8409], ["Ga", 0.4778, 0.1556, 0.9488], ["Sr", 0.0075, 0.7896, 0.7564], ["O", 0.18, 0.8406, 0.9652], ["Ga", 0.4561, 0.8695, 0.775], ["O", 0.7513, 0.1789, 0.9004], ["Ga", 0.6979, 0.151, 0.7768], ["O", 0.9884, 0.7819, 0.9177], ["O", 0.4553, 0.0246, 0.8429], ["Ga", 0.0031, 0.4241, 0.7554], ["Ga", 0.4851, 0.6564, 0.654], ["O", 0.6703, 0.8435, 0.966], ["Ga", 0.9912, 0.8752, 0.8186], ["O", 0.3272, 0.3158, 0.7178], ["Ga", 0.514, 0.6905, 0.9463], ["Sr", 0.1654, 0.2181, 0.8196], ["O", 0.5005, 0.6627, 0.7251], ["Ga", 0.3525, 0.4821, 0.7353], ["O", 0.491, 0.2047, 0.738], ["O", 0.3656, 0.0313, 0.6815], ["O", 0.6438, 0.335, 0.9643], ["O", 0.4962, 0.301, 0.8093], ["Ga", 0.6781, 0.5215, 0.9439], ["O", 0.492, 0.4991, 0.6282], ["O", 0.8952, 0.741, 0.7066], ["Ga", 0.3691, 0.0183, 0.7203], ["Ga", 0.6737, 0.5111, 0.6515], ["O", 0.9994, 0.9964, 0.6267], ["Ga", 0.8216, 0.9588, 0.7589], ["O", 0.1616, 0.3362, 0.9634], ["O", 0.16, 0.3136, 0.6273], ["O", 0.633, 0.5968, 0.8678], ["O", 0.9978, 0.4862, 0.6278], ["O", 0.9188, 0.4281, 0.863], ["Ga", 0.2018, 0.5097, 0.9316], ["O", 0.6731, 0.9674, 0.7802], ["O", 0.1845, 0.0021, 0.8262], ["Ga", 0.9394, 0.2855, 0.8838], ["O", 0.3184, 0.4871, 0.6737], ["Ga", 0.0664, 0.694, 0.9407], ["O", 0.9999, 0.0051, 0.9644], ["O", 0.52, 0.5197, 0.9649], ["O", 0.979, 0.6963, 0.8126], ["O", 0.2377, 0.1831, 0.7715], ["O", 0.6679, 0.3316, 0.6276], ["Ga", 0.1712, 0.1439, 0.7338], ["Ga", 0.6581, 0.9873, 0.6521], ["Ga", 0.8636, 0.5523, 0.7083], ["O", 0.168, 0.6487, 0.9143], ["O", 0.9485, 0.9574, 0.7877], ["O", 0.741, 0.7543, 0.7532], ["O", 0.3287, 0.6596, 0.6274], ["Ga", 0.4342, 0.2772, 0.7712], ["O", 0.1666, 0.4532, 0.7327], ["Ga", 0.328, 0.9758, 0.8129], ["O", 0.3371, 0.6529, 0.9642], ["Ga", 0.8295, 0.3255, 0.6541], ["Sr", 0.0874, 0.9126, 0.6704], ["O", 0.834, 0.6722, 0.9652], ["Ga", 0.9304, 0.3514, 0.8284], ["Ga", 0.5801, 0.2078, 0.8304], ["O", 0.6432, 0.8289, 0.6277], ["O", 0.9817, 0.2321, 0.8474], ["O", 0.0486, 0.4641, 0.796], ["Ga", 0.5515, 0.6797, 0.8927], ["O", 0.7119, 0.9705, 0.7239], ["O", 0.5095, 0.8265, 0.6735], ["Ga", 0.3099, 0.3152, 0.655], ["O", 0.1459, 0.1711, 0.6742], ["O", 0.7319, 0.4574, 0.9126], ["Ga", 0.1493, 0.4667, 0.6909], ["O", 0.5381, 0.7692, 0.8554], ["Ga", 0.0084, 0.1766, 0.9433], ["Ga", 0.5858, 0.6492, 0.778], ["O", 0.4564, 0.4646, 0.766], ["O", 0.4752, 0.1342, 0.9102], ["O", 0.1397, 0.6287, 0.6819], ["O", 0.5169, 0.017, 0.9637], ["O", 0.8443, 0.1766, 0.6271], ["O", 0.817, 0.6497, 0.6279], ["O", 0.6101, 0.3376, 0.8591], ["Ga", 0.5389, 0.4542, 0.8381], ["O", 0.0127, 0.5216, 0.9629], ["O", 0.9687, 0.558, 0.7395], ["O", 0.8346, 0.1578, 0.9622]]}, "definitions": "The barrier for holes is the channel's valence edge less the insulator's, and that for electrons is the insulator's conduction edge less the channel's. By our own rule, the glass's valence edge passes over one filled level for every 20 anions, which in oxides usually puts it 0.2 to 0.7 eV under the highest, and with nitrogen can put it further. Its conduction edge passes over up to as many empty levels that are spread over fewer than ten atoms.", "run_times": ["r²SCAN and HSE06 on the channel's crystal (8 atoms): 8 s on 16 vCPUs (Intel Xeon).", "melt, quench and vibrations of the glass with PET-MAD, 6 runs (120 atoms): 3,302 to 3,759 s each on 4 vCPUs (AMD EPYC).", "r²SCAN relaxation of the glass in the DFT code, 6 runs (120 atoms): 122 to 417 s each on 16 vCPUs (AMD EPYC, Intel Xeon).", "levels of the glass in the DFT code, once with HSE06 and twice with dielectric-dependent PBE0, 6 runs (120 atoms): 398 to 7,417 s each on 16 vCPUs (AMD EPYC, Intel Xeon).", "melt and quench of the insulator on the channel with PET-MAD, 10 runs (295 atoms): 1,034 to 2,156 s each on 16 vCPUs (AMD EPYC, Intel Xeon).", "r²SCAN relaxation of the stack in the DFT code, 10 runs (391 atoms): 227 to 566 s each on 16 vCPUs (AMD EPYC, Intel Xeon)."]}